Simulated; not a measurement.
{"formula": "Zr2NbSn", "space_group": "P4/mmm", "property": "Mössbauer parameters", "of": {"nucleus": "119Sn"}, "method": {"name": "r²SCAN", "program": "dft", "known_error": "In our tests its isomer shifts missed 27 measured ones by 0.12 mm/s on average, and its splittings were typically a quarter off, and too large for tin(II)."}, "notes": ["The parameters are for atoms at rest. Velocities are for the γ ray of 23.87 keV. The splitting has the sign of eQVzz, for the excited level's tabulated quadrupole moment Q of −132 mb (Stone, IAEA, INDC(NDS)-0833, 2021).", "The isomer shift is against CaSnO₃ or SnO₂, from the density at the nucleus by a straight line that is fitted to the measured shifts of 27 sites. How well it ranks similar crystals hasn't been tested.", "Spin–orbit coupling is left out, which can move the gradients at and beside Sn. In our tests it moved some heavy elements' by next to nothing, and Bi's in Bi₂Se₃ by over half."], "structure": {"cell": {"a": 4.679, "c": 3.825}, "sites": [["Zr", "2e", 0, 0.5, 0.5], ["Nb", "1a", 0, 0, 0], ["Sn", "1c", 0.5, 0.5, 0]], "relaxed_in": "r²SCAN", "starting_structure": "a calculated one from the Alexandria database"}, "values": {"sites": {"Sn": {"isomer_shift_mm_per_s": 1.53, "quadrupole_splitting_mm_per_s": -0.11, "Vzz_1e21_V_per_m2": 1.32, "asymmetry": 0, "Vzz_axis": "along c"}}}, "ground_state": {"method": "r²SCAN", "program": "dft", "energy_above_hull_meV_per_atom": 82, "magnetic_order": "none"}, "notes_on_the_results": {"notes": ["By Löwdin's projections, Sn's valence shell holds 1.27 s and 3.15 p electrons, of which the p orbital along the axis of Vzz holds 1.00 electrons, and the two across it 1.08 each on average. These counts move charge from anions to cations, so they compare only between sites with like neighbours, and to about 0.03 electron. In our tests an imbalance of under 0.2 electron followed the gradient poorly. In a few test crystals an s electron was worth about +3.6 mm/s of shift, and a p electron −0.4."]}, "run_times": {"this_property": ["r²SCAN single point with electric field gradients (4 atoms, 11,560 k-points): 14 s on 16 vCPUs (Intel Xeon).", "r²SCAN single point with electric field gradients (4 atoms, 4,536 k-points): 27 s on 4 vCPUs (Intel Xeon).", "r²SCAN single point (4 atoms, 2,352 k-points): 18 s on 4 vCPUs (AMD EPYC).", "Together these used 6.7 vCPU-minutes."]}}